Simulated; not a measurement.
{"formula": "CaNiPtO4", "space_group": "Imma", "property": "Bader charges", "method": {"name": "r²SCAN+U (U = 2.4 eV on Ni), with Bader's analysis of the density", "program": "our DFT code", "known_error": "In our tests on over 100 crystals, our DFT code's and VASP's mean charges of an element differed by 0.01 e in the median, and by about 0.3 e at most, in perchlorates, where our DFT code's match a calculation with all the electrons."}, "notes": ["Sites are numbered by element in the order of the structure's list, and are given only where an element's atoms differ by 0.05 e or more.", "A Bader charge is not an oxidation state: in a salt it's usually smaller, and in an alloy it also counts how the atoms share the space.", "Our own script averages the atoms' charges, and gives any maximum of the density on a bond between two like atoms of a non-metal or metalloid to those atoms.", "The values leave out spin–orbit coupling.", "The remaining notes are on the crystal's structure and ground state.", "In our tests on oxides of divalent Mn or Ni, the gap in r²SCAN with a U was mostly too narrow, by up to 1.8 eV.", "r²SCAN+U can choose the wrong magnetic order, or give one to a crystal that really has none."], "values": {"mean_charges_e": {"Ca": 1.58, "Ni": 1.31, "Pt": 1.56, "O": -1.11}, "charges_of_unlike_sites_e": {"O1": -1.18, "O2": -1.04}, "mean_basin_volumes_Å3": {"Ca": 13.5, "Ni": 9.5, "Pt": 13.2, "O": 12.7}}, "structure": {"cell": {"a": 6.098, "b": 6.235, "c": 9.171}, "sites": [["Ca", "4e", 0, 0.25, 0.6374], ["Ni", "4c", 0.25, 0.25, 0.25], ["Pt", "4a", 0, 0, 0], ["O", "8h", 0, 0.0282, 0.2206], ["O", "8i", 0.2129, 0.25, 0.0159]], "relaxed_in": "r²SCAN+U (U = 2.4 eV on Ni)", "starting_structure": "a calculated one from the Alexandria database"}, "ground_state": {"method": "r²SCAN+U", "program": "our DFT code", "energy_above_hull_meV_per_atom": 66, "magnetic_order": "antiferromagnetic"}, "run_times": {"this_property": ["Our DFT code, r²SCAN+U single point with Bader charges (28 atoms, 108 k-points, spin-polarised): 57 s on 16 vCPUs (AMD EPYC)."]}}